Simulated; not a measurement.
{"material": "amorphous SiO₂/largely crystalline HfO₂ with an oxide layer of 50% Pm and 50% Sm, at 10.9×10¹⁴ cations/cm²", "family": "thinner and thicker dipole layers between amorphous silica and largely crystalline hafnia", "design": {"dopant": "Pm", "codopant": "Sm", "share": 50, "cations": 12}, "added_cations_1e14_per_cm2": {"Pm": 5.44, "Sm": 5.44}, "method": "Learned potentials made this structure. NEP89 quenched the two films, and PET-MAD relaxed them, and then, with every mass set to 25 u, melted the middle of the stack at 5000 K, held it at 3200 K for 4.5 ps, cooled it to 1400 K in 9 ps and then to 100 K, and relaxed it. r²SCAN in our DFT code at 500 eV (PAW, Γ point, dipole correction) then relaxed it for up to 12 steps, towards 0.12 eV/Å. Atoms tagged 0 stayed where the potentials put them, and those tagged 2 moved as one body. The undoped stacks' and crystalline oxides' values were calculated beforehand in our DFT code, with the same PAW files. A threshold shift is the vacuum step of a blank, which is the same stack with a layer of HfO₂, less this stack's. The learned potential is poor for open 4f shells, so it melted La in place of Pm, and only the DFT relaxation tells the two apart. There Pm is trivalent, with its 4f electrons held in the core, so their levels are left out of the gap. The learned potential is poor for open 4f shells, so it melted Y in place of Sm, and only the DFT relaxation tells the two apart. There Sm is trivalent, with its 4f electrons held in the core, so their levels are left out of the gap. The blank's layer has as many cations as this one. What HSE06 adds to the blank is taken from a blank with eight. No cell was tested for whether bonds still join the silica to the hafnia.", "check_against_measurements": "At this dose the method failed its check. With La, Al and Y, mean shifts from the blank were 0.37 V off, where predicting no shift gives 0.29, though the three came out in the measured order. From the stack with no layer, which wasn't the check's zero, they were 0.20 V off. The measured values were interpolated or scaled from other doses, and the other elements and quantities are unchecked at this one. No measured shift was compared for Pm. No measured shift was compared for Sm.", "limits": "There is no silicon channel, gate metal or fixed charge, and the layer was put at the interface by hand. The potentials have no explicit long-range electrostatics. PET-MAD's energies favour large dipoles more than r²SCAN's do, so it probably exaggerates differences between layers. The slab's free faces can set its gap. The melt's height is fixed by an assumed volume for each oxide, which the added thickness mostly repeats.", "note": "This is one small glass. Its step scatters from glass to glass by 0.6 to 1.2 V, depending on the layer, so only the mean of many is a prediction. A state's shares are as our DFT code divides it among the atoms, and another division would give other shares.", "caution": "Some of these results are doubtful; see the notes after them.", "zero_of_the_shifts": "The blank only adds HfO₂ to HfO₂, which should shift nothing, yet its vacuum step lies 0.41 ± 0.05 V from that of the stack with no layer, for an unknown cause. So the zero of these shifts is unsure by about that much, and those from the blank were mostly more negative than the measured ones.", "threshold_shift_of_all_cells_V": {"mean": -0.766, "standard_error": 0.071, "cells": 128, "mean_from_the_stack_with_no_layer": -0.356}, "r2SCAN": {"vacuum_step_hafnia_less_silica_eV": -0.97, "slab_gap_eV": 4.258, "highest_filled_state_shares": {"O": 0.94, "Si": 0.0, "Hf": 0.02, "Pm": 0.03, "Sm": 0.01}, "lowest_empty_state_shares": {"O": 0.39, "Si": 0.0, "Hf": 0.6, "Pm": 0.0, "Sm": 0.0}, "threshold_shift_V": -1.28, "largest_force_left_eV_per_angstrom": 0.914, "dopants": {"Pm": {"effective_coordination_number": 5.88, "oxygen_bond_angstrom": 2.38, "share_of_its_oxygens_on_Si": 0.52, "share_of_its_oxygens_on_Hf": 0.52}, "Sm": {"effective_coordination_number": 5.87, "oxygen_bond_angstrom": 2.344, "share_of_its_oxygens_on_Si": 0.44, "share_of_its_oxygens_on_Hf": 0.59}}, "Si_O_Si_bridges": 39, "oxygens_on_one_Si": 18, "O_O_bonds": 0}, "structure_from_the_learned_potentials": {"cell_angstrom": [10.5, 10.5, 31.0], "elements": "O O O O O Si Si Si Si O Si Si O O O O O O O O Si Si O O Si Si O O O O Si O O Si Si O O Si O O Si Si Si Si O Si O O O O O O Si Si O O O Si O O O O O Si O O O O O Si O O Hf O Hf Hf Hf Hf O O O O O O O O O O O Hf O O O O O O O O O O O O O O Hf Hf Hf O O O O O Hf Hf Hf O O O O O Hf Hf Hf Hf Hf Hf O Hf O Hf Hf O O O O O Hf Hf O O Hf O O O Pm O O O Pm O O O Sm O O Sm Pm Sm O Sm O O Pm Pm Sm O O O O O Pm Sm O O", "tags": "011010011110010011100101011000111100001111111011100001110000000000111001221111211121211221222121121212211212212121211212122122221122111121222112111111111111111111111111111111", "positions_angstrom": [[1.5, 6.109, 8.803], [9.244, 5.646, 9.663], [0.986, 10.015, 11.349], [9.453, 1.032, 5.476], [0.21, 8.142, 15.951], [4.208, 8.184, 6.482], [9.647, 2.476, 6.271], [10.471, 6.533, 15.966], [0.193, 8.62, 11.686], [5.85, 0.682, 13.841], [7.779, 4.85, 9.687], [3.072, 6.487, 8.67], [7.533, 4.379, 8.173], [1.211, 4.999, 12.355], [8.498, 3.562, 5.858], [2.8, 2.696, 7.796], [2.004, 1.49, 9.996], [9.533, 5.1, 19.383], [5.213, 5.692, 12.383], [9.347, 2.106, 7.834], [7.524, 4.675, 6.586], [1.352, 6.253, 13.379], [7.769, 8.031, 7.915], [8.175, 1.784, 12.566], [6.704, 9.218, 7.945], [10.472, 6.661, 9.146], [0.048, 5.954, 14.398], [3.265, 4.152, 5.711], [8.193, 6.123, 6.202], [9.105, 8.671, 5.675], [6.01, 4.541, 13.371], [5.202, 4.765, 14.765], [9.651, 0.706, 9.904], [7.088, 2.439, 11.574], [9.963, 10.041, 5.988], [0.976, 9.902, 5.468], [5.645, 8.907, 6.76], [2.952, 1.328, 8.66], [5.912, 3.154, 12.476], [0.468, 2.165, 11.804], [4.843, 5.428, 10.768], [5.057, 10.007, 13.05], [0.563, 0.958, 10.737], [2.182, 1.789, 15.358], [4.608, 10.402, 11.508], [2.338, 2.895, 6.239], [6.514, 1.328, 10.531], [3.851, 6.583, 10.128], [6.364, 5.551, 10.104], [3.351, 7.867, 7.835], [0.69, 3.065, 6.107], [9.98, 10.101, 7.61], [4.397, 5.188, 6.349], [5.407, 0.194, 10.12], [6.008, 9.338, 9.44], [3.998, 4.061, 10.744], [5.934, 4.643, 6.146], [2.359, 10.478, 6.084], [3.961, 5.355, 7.918], [3.424, 9.337, 5.662], [2.252, 0.192, 7.716], [2.692, 1.472, 5.489], [4.458, 0.77, 8.924], [8.807, 7.499, 6.808], [10.143, 7.243, 7.671], [4.354, 6.725, 5.734], [1.124, 7.732, 12.704], [0.073, 7.787, 10.287], [7.946, 3.596, 10.741], [9.003, 0.622, 8.392], [7.481, 0.161, 7.962], [3.838, 9.33, 13.867], [3.947, 4.92, 25.103], [5.097, 3.169, 25.528], [5.458, 10.249, 20.272], [8.031, 1.523, 21.4], [4.592, 8.532, 17.703], [2.835, 8.466, 21.371], [10.347, 3.178, 25.532], [4.028, 10.163, 21.774], [1.619, 1.015, 19.531], [1.455, 2.187, 16.832], [2.655, 3.176, 25.478], [5.042, 0.17, 18.11], [5.417, 4.92, 23.714], [9.305, 10.453, 20.881], [9.365, 6.52, 21.544], [5.416, 8.422, 23.711], [10.343, 10.177, 25.526], [5.481, 6.498, 20.142], [7.901, 10.176, 25.477], [7.943, 8.426, 23.52], [5.418, 1.423, 23.709], [8.455, 0.07, 15.618], [2.652, 10.173, 25.474], [9.454, 8.163, 19.295], [9.316, 3.068, 21.098], [2.696, 1.428, 23.519], [6.828, 1.3, 19.833], [2.694, 8.427, 23.514], [1.431, 8.327, 19.865], [5.094, 10.172, 25.524], [5.092, 6.67, 25.526], [2.288, 2.895, 14.204], [2.829, 5.086, 21.424], [1.282, 10.178, 24.001], [3.168, 1.155, 18.045], [7.945, 4.924, 23.522], [10.343, 6.674, 25.528], [6.925, 5.005, 19.596], [7.9, 6.679, 25.477], [10.018, 10.301, 17.803], [6.536, 3.172, 24.002], [2.68, 1.21, 21.438], [1.285, 3.179, 24.003], [1.719, 5.257, 19.758], [6.782, 6.536, 21.783], [7.947, 1.428, 23.521], [6.782, 10.222, 21.877], [7.904, 3.176, 25.479], [0.219, 9.909, 19.618], [3.945, 8.421, 25.1], [9.195, 8.425, 25.105], [8.161, 4.847, 21.24], [6.531, 6.672, 24.002], [9.198, 4.924, 25.106], [2.651, 6.677, 25.47], [3.95, 1.422, 25.102], [1.495, 6.716, 21.871], [9.974, 1.35, 16.396], [6.533, 10.173, 24.002], [0.166, 8.427, 23.715], [4.019, 6.829, 21.537], [6.822, 3.217, 21.839], [2.768, 9.704, 17.373], [1.926, 3.145, 21.686], [9.199, 1.427, 25.106], [0.201, 6.636, 20.096], [0.168, 1.431, 23.715], [2.696, 4.922, 23.517], [1.28, 6.676, 23.999], [1.435, 10.147, 21.809], [4.048, 8.737, 19.712], [0.166, 4.926, 23.713], [5.094, 7.257, 14.347], [7.565, 4.892, 13.551], [6.44, 2.999, 17.312], [9.266, 2.904, 15.335], [3.311, 5.127, 16.676], [3.673, 3.147, 18.02], [2.686, 6.364, 14.246], [6.504, 8.449, 19.716], [2.149, 9.048, 15.384], [8.911, 6.501, 16.491], [6.258, 8.876, 13.008], [5.556, 3.122, 19.365], [6.1, 1.069, 16.169], [8.01, 10.26, 13.434], [4.478, 4.646, 20.479], [8.111, 8.404, 21.257], [4.108, 1.483, 20.042], [4.786, 6.504, 18.228], [0.515, 3.277, 19.375], [9.561, 3.763, 13.265], [2.442, 3.245, 12.005], [9.411, 2.474, 17.957], [1.102, 0.574, 15.029], [3.631, 1.272, 15.903], [9.321, 8.988, 12.395], [3.706, 7.584, 16.171], [8.211, 4.356, 17.315], [8.597, 8.672, 17.118], [0.998, 5.663, 16.859], [6.322, 8.771, 16.586]]}, "structure_after_r2SCAN": {"cell_angstrom": [10.5, 10.5, 31.0], "elements": "O O O O O Si Si Si Si O Si Si O O O O O O O O Si Si O O Si Si O O O O Si O O Si Si O O Si O O Si Si Si Si O Si O O O O O O Si Si O O O Si O O O O O Si O O O O O Si O O Hf O Hf Hf Hf Hf O O O O O O O O O O O Hf O O O O O O O O O O O O O O Hf Hf Hf O O O O O Hf Hf Hf O O O O O Hf Hf Hf Hf Hf Hf O Hf O Hf Hf O O O O O Hf Hf O O Hf O O O Pm O O O Pm O O O Sm O O Sm Pm Sm O Sm O O Pm Pm Sm O O O O O Pm Sm O O", "tags": "011010011110010011100101011000111100001111111011100001110000000000111001221111211121211221222121121212211212212121211212122122221122111121222112111111111111111111111111111111", "positions_angstrom": [[1.5, 6.109, 8.803], [9.238, 5.647, 9.648], [0.944, 10.009, 11.437], [9.453, 1.032, 5.476], [-0.062, 8.012, 15.527], [4.208, 8.184, 6.482], [9.647, 2.476, 6.271], [10.294, 6.418, 15.693], [0.199, 8.569, 11.664], [5.542, 0.524, 13.514], [7.784, 4.858, 9.671], [3.072, 6.487, 8.67], [7.533, 4.379, 8.173], [0.771, 4.953, 11.914], [8.498, 3.562, 5.858], [2.8, 2.696, 7.796], [1.985, 1.441, 9.973], [9.473, 4.607, 18.874], [5.325, 5.604, 12.254], [9.347, 2.106, 7.834], [7.524, 4.675, 6.586], [1.186, 6.044, 13.04], [7.769, 8.031, 7.915], [8.114, 1.76, 12.539], [6.704, 9.218, 7.945], [10.475, 6.647, 9.142], [-0.003, 5.751, 14.162], [3.265, 4.152, 5.711], [8.193, 6.123, 6.202], [9.105, 8.671, 5.675], [5.983, 4.419, 13.278], [5.04, 4.619, 14.575], [9.659, 0.69, 9.908], [7.02, 2.373, 11.53], [9.963, 10.041, 5.988], [0.976, 9.902, 5.468], [5.645, 8.907, 6.76], [2.952, 1.328, 8.66], [5.795, 3.038, 12.392], [0.485, 2.163, 11.808], [4.892, 5.432, 10.653], [4.816, 9.789, 12.771], [0.577, 0.946, 10.758], [1.717, 1.638, 15.17], [4.345, 10.264, 11.285], [2.338, 2.895, 6.239], [6.494, 1.162, 10.578], [3.866, 6.609, 10.116], [6.397, 5.634, 10.003], [3.351, 7.867, 7.835], [0.69, 3.065, 6.107], [9.98, 10.101, 7.61], [4.397, 5.188, 6.349], [5.35, 0.109, 10.074], [5.993, 9.275, 9.415], [4.055, 4.068, 10.57], [5.934, 4.643, 6.146], [2.359, 10.478, 6.084], [3.961, 5.355, 7.918], [3.424, 9.337, 5.662], [2.252, 0.192, 7.716], [2.692, 1.472, 5.489], [4.458, 0.77, 8.924], [8.807, 7.499, 6.808], [10.143, 7.243, 7.671], [4.354, 6.725, 5.734], [1.16, 7.652, 12.67], [0.109, 7.801, 10.243], [7.85, 3.555, 10.691], [9.003, 0.622, 8.392], [7.481, 0.161, 7.962], [3.614, 9.035, 13.517], [3.902, 4.41, 24.484], [5.052, 2.659, 24.908], [5.488, 9.773, 19.563], [8.0, 1.034, 20.779], [4.258, 7.991, 17.105], [2.864, 7.924, 20.794], [10.302, 2.668, 24.912], [4.011, 9.651, 21.052], [1.529, 0.629, 19.092], [1.237, 1.889, 16.742], [2.61, 2.666, 24.859], [4.876, -0.375, 17.446], [5.372, 4.41, 23.094], [9.361, 10.056, 20.239], [9.387, 6.02, 20.928], [5.371, 7.912, 23.092], [10.298, 9.667, 24.907], [5.332, 6.01, 19.519], [7.856, 9.666, 24.858], [7.898, 7.916, 22.9], [5.373, 0.913, 23.09], [7.883, -0.006, 15.468], [2.607, 9.663, 24.855], [9.558, 7.698, 18.739], [9.252, 2.616, 20.651], [2.651, 0.918, 22.9], [6.834, 0.776, 19.164], [2.649, 7.917, 22.895], [1.544, 7.788, 19.262], [5.049, 9.662, 24.905], [5.046, 6.16, 24.907], [2.061, 2.913, 14.303], [2.766, 4.547, 20.817], [1.237, 9.668, 23.382], [2.992, 0.722, 17.579], [7.9, 4.414, 22.903], [10.298, 6.164, 24.908], [6.887, 4.657, 18.961], [7.855, 6.169, 24.858], [9.884, 9.965, 17.337], [6.49, 2.662, 23.383], [2.666, 0.698, 20.853], [1.24, 2.669, 23.384], [1.673, 4.621, 19.14], [6.71, 6.098, 21.126], [7.902, 0.918, 22.902], [6.733, 9.755, 21.241], [7.859, 2.666, 24.859], [0.291, 9.392, 18.982], [3.899, 7.911, 24.481], [9.15, 7.915, 24.486], [8.125, 4.422, 20.632], [6.486, 6.162, 23.383], [9.153, 4.414, 24.487], [2.605, 6.167, 24.851], [3.905, 0.912, 24.483], [1.466, 6.166, 21.238], [9.494, 1.104, 16.154], [6.488, 9.663, 23.382], [0.121, 7.917, 23.096], [3.975, 6.253, 21.037], [6.748, 2.719, 21.178], [2.438, 9.286, 17.17], [1.86, 2.633, 21.124], [9.153, 0.917, 24.487], [0.242, 6.107, 19.426], [0.123, 0.921, 23.096], [2.65, 4.412, 22.898], [1.235, 6.166, 23.379], [1.441, 9.604, 21.217], [4.307, 7.973, 19.23], [0.121, 4.416, 23.094], [4.831, 7.086, 14.0], [7.536, 4.662, 13.505], [6.543, 2.755, 16.64], [9.333, 2.885, 15.19], [3.076, 4.768, 16.064], [3.926, 2.468, 17.067], [2.677, 5.55, 13.504], [6.76, 8.216, 18.812], [1.817, 9.061, 14.965], [8.735, 6.283, 16.177], [6.033, 8.695, 12.69], [5.626, 2.685, 18.721], [5.536, 1.116, 15.689], [7.795, 10.089, 13.209], [4.395, 4.2, 19.786], [8.173, 7.951, 20.633], [4.06, 1.045, 19.418], [4.516, 5.979, 17.593], [0.344, 2.736, 19.016], [9.522, 3.629, 13.124], [2.462, 3.486, 12.03], [9.102, 2.122, 17.761], [0.522, 0.618, 14.691], [3.03, 0.661, 15.357], [9.297, 8.778, 12.376], [3.187, 7.203, 15.61], [8.253, 4.115, 16.858], [8.1, 8.38, 16.897], [0.823, 5.594, 16.629], [5.848, 8.017, 15.863]]}, "notes_on_the_results": {"known_limit": "Where our DFT code holds a lanthanide's 4f shell in the core, it uses pslibrary's PAW files with an added f projector. That projector was set by agreement with VASP, so a repeat in VASP isn't wholly independent. "}, "run_times": ["melt and quench of 2 cells with the learned potential PET-MAD, 64 runs (174 atoms): 3,325 to 5,804 s each on 4 vCPUs (AMD EPYC, Intel Xeon).", "r²SCAN relaxation in our DFT code, 128 runs (174 atoms): 193 to 1,130 s each on 16 vCPUs (AMD EPYC, Intel Xeon).", "HSE06 single point in our DFT code, 4 runs (174 atoms): 570 to 1,102 s each on 16 vCPUs (AMD EPYC, Intel Xeon)."]}